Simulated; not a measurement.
{"material": "amorphous SiO₂/largely crystalline HfO₂ with an oxide layer of 75% Zr and 25% Ce", "family": "dipole layers between amorphous silica and largely crystalline hafnia", "design": {"dopant": "Ce", "codopant": "Zr", "share": 75}, "added_cations_1e14_per_cm2": {"Ce": 1.81, "Zr": 5.44}, "method": "Learned potentials made this structure. NEP89 quenched the two films, and PET-MAD relaxed them, and then, with every mass set to 25 u, melted the middle of the stack at 5000 K, held it at 3200 K for 4.5 ps, cooled it to 1400 K in 9 ps and then to 100 K, and relaxed it. r²SCAN at 500 eV (PAW, Γ point, dipole correction) then relaxed it for up to 12 steps, towards 0.12 eV/Å. Atoms tagged 0 stayed where the potentials put them, and those tagged 2 moved as one body. The undoped stacks' and crystalline oxides' values were calculated beforehand in the DFT code, with the same PAW files. A threshold shift is the vacuum step of a blank, which is the same stack with a layer of HfO₂, less this stack's.", "check_against_measurements": "This method missed its check: for six elements, differences between mean shifts were 0.32 V off, where 0.25 was allowed and predicting no change gives 0.44. That supports a large change's direction, and not its size. The other quantities are unchecked. No measured shift was compared for Ce. No measured shift was compared for Zr.", "limits": "There is no silicon channel, gate metal or fixed charge, and the layer was put at the interface by hand. The potentials have no explicit long-range electrostatics. PET-MAD's energies favour large dipoles more than r²SCAN's do, so it probably exaggerates differences between layers. The slab's free faces can set its gap. The melt's height is fixed by an assumed volume for each oxide, which the added thickness mostly repeats.", "note": "This is one small glass. Its step scatters from glass to glass by 0.6 to 1.2 V, depending on the layer, so only the mean of many is a prediction. A state's shares are as the DFT code divides it among the atoms, and another division would give other shares.", "zero_of_the_shifts": "The blank only adds HfO₂ to HfO₂, which should shift nothing, yet its vacuum step lies 0.26 ± 0.05 V from that of the stack with no layer, for an unknown cause. So the zero of these shifts is unsure by about that much, and those from the blank were mostly more negative than the measured ones.", "threshold_shift_of_all_cells_V": {"mean": -0.289, "standard_error": 0.06, "cells": 124, "mean_from_the_stack_with_no_layer": -0.02}, "r2SCAN": {"vacuum_step_hafnia_less_silica_eV": -1.253, "slab_gap_eV": 1.478, "highest_filled_state_shares": {"O": 0.96, "Si": 0.01, "Hf": 0.03, "Ce": 0.0, "Zr": 0.0}, "lowest_empty_state_shares": {"O": 0.03, "Si": 0.0, "Hf": 0.0, "Ce": 0.97, "Zr": 0.0}, "threshold_shift_V": -0.746, "largest_force_left_eV_per_angstrom": 0.085, "dopants": {"Ce": {"effective_coordination_number": 3.8, "oxygen_bond_angstrom": 2.195, "share_of_its_oxygens_on_Si": 0.45, "share_of_its_oxygens_on_Hf": 0.45}, "Zr": {"effective_coordination_number": 4.95, "oxygen_bond_angstrom": 2.048, "share_of_its_oxygens_on_Si": 0.29, "share_of_its_oxygens_on_Hf": 0.54}}, "Si_O_Si_bridges": 43, "oxygens_on_one_Si": 11, "O_O_bonds": 0}, "HSE06_on_that_structure": {"vacuum_step_hafnia_less_silica_eV": -1.348, "slab_gap_eV": 3.048}, "structure_from_the_learned_potentials": {"cell_angstrom": [10.5, 10.5, 29.0], "elements": "O O O O Si O O Si O O O Si O O Si O O Si O O O O O O O O O O Si O Si O Si O O Si O Si O O O O Si O Si O O Si O O Si Si Si O O Si O O O O O Si Si O Si Si O Si Si Si O O O O O O O O O O O Hf Hf O Hf Hf O O O O O O O O O O O O O Hf O Hf O Hf O O O Hf O O O O Hf O O O O O Hf O Hf O Hf Hf Hf Hf Hf Hf Hf Hf O O O Hf Hf O O Hf O O O Hf O Hf O O O O Ce Zr O Zr O O O O O Zr Zr O Zr O Ce O O O O Zr", "tags": "101111010100111100110011010010011000100010010101010101110000000101001001112111112221212111222121222222121211122211112212112111112122122222221112111111111111111111111111", "positions_angstrom": [[1.157, 1.663, 9.938], [8.316, 8.392, 5.315], [4.374, 5.067, 9.414], [3.024, 1.557, 11.908], [1.857, 2.402, 11.213], [5.73, 4.631, 14.269], [6.318, 6.711, 5.137], [4.122, 3.731, 10.309], [1.421, 1.264, 5.39], [6.391, 0.625, 10.144], [6.534, 1.057, 5.816], [5.37, 5.598, 5.828], [3.987, 10.034, 10.006], [2.708, 8.257, 11.204], [7.617, 8.564, 11.27], [0.452, 2.837, 11.923], [9.181, 1.003, 5.457], [1.27, 0.757, 8.688], [6.048, 8.179, 11.145], [8.794, 1.51, 10.977], [0.269, 9.429, 5.591], [5.67, 9.144, 5.623], [8.47, 7.478, 12.142], [3.293, 7.57, 8.796], [2.613, 5.385, 7.432], [6.761, 5.597, 11.918], [7.86, 4.992, 7.993], [8.038, 2.604, 7.173], [5.447, 5.179, 12.723], [3.978, 0.631, 5.591], [2.709, 4.539, 6.047], [8.979, 5.841, 10.262], [2.814, 8.869, 9.71], [3.137, 3.019, 6.344], [5.168, 0.045, 7.889], [8.206, 8.943, 8.216], [1.502, 9.672, 9.199], [0.126, 0.5, 5.974], [1.202, 4.577, 5.455], [2.591, 0.856, 7.761], [2.531, 3.732, 10.571], [9.595, 8.329, 7.637], [6.825, 8.054, 5.898], [4.494, 6.474, 12.966], [2.78, 1.459, 6.26], [4.547, 2.296, 9.57], [8.992, 4.563, 5.653], [8.406, 5.659, 11.902], [10.44, 6.802, 5.663], [4.795, 3.945, 11.808], [10.389, 5.257, 6.136], [9.908, 0.132, 15.38], [3.793, 6.082, 8.272], [7.688, 9.961, 12.094], [9.641, 3.518, 9.535], [7.367, 0.899, 11.418], [3.939, 5.173, 5.16], [8.042, 10.459, 7.65], [7.034, 8.044, 7.527], [0.086, 0.824, 7.586], [4.993, 6.322, 7.229], [9.786, 8.22, 6.022], [7.77, 4.099, 6.643], [8.229, 8.829, 9.798], [9.235, 4.966, 8.862], [4.973, 0.688, 9.374], [6.305, 4.276, 5.985], [5.329, 0.082, 6.266], [9.549, 2.943, 11.043], [7.97, 1.132, 6.538], [10.423, 5.112, 7.77], [9.929, 0.059, 20.208], [8.305, 3.612, 16.212], [9.836, 3.754, 20.071], [5.76, 7.098, 23.809], [9.846, 6.956, 20.154], [4.631, 3.662, 20.168], [4.136, 8.885, 18.315], [4.679, 0.193, 20.26], [4.595, 9.975, 13.269], [8.522, 1.847, 22.047], [1.802, 8.844, 23.436], [4.389, 0.095, 22.336], [6.588, 9.795, 17.793], [9.636, 3.597, 22.336], [6.167, 5.419, 19.723], [5.801, 5.342, 21.853], [7.063, 7.373, 19.407], [8.683, 0.183, 16.424], [0.931, 4.216, 15.633], [8.202, 7.093, 23.862], [2.95, 0.095, 23.86], [3.274, 5.345, 22.048], [1.869, 3.415, 19.953], [0.509, 7.097, 23.808], [1.922, 7.066, 20.06], [5.76, 3.594, 23.811], [0.552, 8.843, 21.85], [2.95, 3.594, 23.863], [1.802, 5.344, 23.435], [8.201, 0.094, 23.86], [7.054, 8.844, 23.437], [3.244, 2.328, 14.315], [1.803, 1.842, 23.436], [8.26, 7.244, 16.166], [0.551, 5.345, 21.849], [9.562, 8.825, 18.33], [0.579, 8.663, 19.714], [9.893, 1.806, 18.301], [3.273, 1.846, 22.047], [8.524, 8.844, 22.046], [8.522, 5.346, 22.046], [8.627, 7.013, 18.104], [7.318, 1.833, 18.101], [10.005, 1.638, 14.687], [4.688, 7.039, 20.18], [8.201, 3.596, 23.863], [5.8, 1.837, 21.854], [4.706, 5.136, 16.03], [0.55, 1.836, 21.852], [3.377, 3.411, 18.556], [7.228, 0.092, 20.05], [7.053, 1.843, 23.438], [5.791, 9.076, 19.622], [2.506, 10.081, 17.5], [0.76, 5.287, 19.769], [0.825, 1.656, 19.68], [5.755, 0.837, 16.74], [4.388, 3.596, 22.34], [6.038, 1.8, 19.825], [2.95, 7.094, 23.861], [5.801, 8.842, 21.853], [1.808, 10.332, 19.417], [9.639, 0.096, 22.334], [7.053, 5.344, 23.438], [3.273, 8.845, 22.046], [0.51, 3.597, 23.805], [4.388, 7.097, 22.337], [5.76, 0.096, 23.809], [0.509, 0.095, 23.808], [10.25, 5.671, 17.921], [8.57, 0.128, 18.454], [7.153, 3.565, 19.961], [9.639, 7.095, 22.334], [0.478, 7.072, 15.066], [7.592, 5.255, 18.228], [6.588, 1.841, 12.48], [4.935, 5.41, 18.059], [8.067, 3.063, 14.376], [4.412, 8.327, 12.189], [2.153, 1.821, 17.924], [8.543, 3.468, 18.397], [8.603, 3.906, 11.933], [3.609, 3.677, 16.482], [4.86, 1.993, 18.162], [3.934, 0.227, 16.282], [8.914, 5.61, 13.518], [3.365, 7.045, 18.592], [9.189, 7.465, 14.431], [1.691, 8.17, 17.789], [1.253, 5.952, 16.412], [3.323, 6.484, 16.176], [1.704, 2.287, 15.574], [2.262, 5.225, 18.288], [9.653, 9.428, 14.349], [0.933, 0.036, 16.145], [6.128, 1.732, 15.017], [4.658, 1.432, 13.268]]}, "structure_after_r2SCAN": {"cell_angstrom": [10.5, 10.5, 29.0], "elements": "O O O O Si O O Si O O O Si O O Si O O Si O O O O O O O O O O Si O Si O Si O O Si O Si O O O O Si O Si O O Si O O Si Si Si O O Si O O O O O Si Si O Si Si O Si Si Si O O O O O O O O O O O Hf Hf O Hf Hf O O O O O O O O O O O O O Hf O Hf O Hf O O O Hf O O O O Hf O O O O O Hf O Hf O Hf Hf Hf Hf Hf Hf Hf Hf O O O Hf Hf O O Hf O O O Hf O Hf O O O O Ce Zr O Zr O O O O O Zr Zr O Zr O Ce O O O O Zr", "tags": "101111010100111100110011010010011000100010010101010101110000000101001001112111112221212111222121222222121211122211112212112111112122122222221112111111111111111111111111", "positions_angstrom": [[1.029, 1.671, 9.912], [8.316, 8.392, 5.315], [4.368, 5.062, 9.402], [2.92, 1.536, 11.77], [1.767, 2.433, 11.136], [5.634, 4.701, 14.145], [6.318, 6.711, 5.137], [4.04, 3.72, 10.246], [1.421, 1.264, 5.39], [6.367, 0.649, 10.078], [6.534, 1.057, 5.816], [5.37, 5.598, 5.828], [3.956, 10.026, 9.996], [2.616, 8.28, 11.191], [7.45, 8.606, 11.202], [0.4, 2.895, 11.899], [9.181, 1.003, 5.457], [1.27, 0.757, 8.688], [5.894, 8.204, 11.071], [8.752, 1.499, 11.002], [0.269, 9.429, 5.591], [5.67, 9.144, 5.623], [8.275, 7.488, 12.05], [3.286, 7.562, 8.803], [2.613, 5.385, 7.432], [6.606, 5.559, 11.719], [7.86, 4.992, 7.993], [8.038, 2.604, 7.173], [5.322, 5.215, 12.612], [3.978, 0.631, 5.591], [2.709, 4.539, 6.047], [8.95, 5.857, 10.238], [2.78, 8.863, 9.69], [3.137, 3.019, 6.344], [5.168, 0.045, 7.889], [8.206, 8.943, 8.216], [1.481, 9.678, 9.182], [0.126, 0.5, 5.974], [1.202, 4.577, 5.455], [2.591, 0.856, 7.761], [2.439, 3.738, 10.443], [9.595, 8.329, 7.637], [6.825, 8.054, 5.898], [4.396, 6.522, 12.938], [2.78, 1.459, 6.26], [4.494, 2.292, 9.533], [8.992, 4.563, 5.653], [8.253, 5.664, 11.799], [10.44, 6.802, 5.663], [4.634, 3.942, 11.78], [10.389, 5.257, 6.136], [9.571, 0.323, 15.086], [3.793, 6.082, 8.272], [7.52, 9.977, 12.059], [9.61, 3.512, 9.521], [7.288, 0.932, 11.38], [3.939, 5.173, 5.16], [8.042, 10.459, 7.65], [7.034, 8.044, 7.527], [0.086, 0.824, 7.586], [4.993, 6.322, 7.229], [9.786, 8.22, 6.022], [7.77, 4.099, 6.643], [8.179, 8.854, 9.794], [9.235, 4.966, 8.862], [4.931, 0.688, 9.352], [6.305, 4.276, 5.985], [5.329, 0.082, 6.266], [9.493, 2.937, 11.021], [7.97, 1.132, 6.538], [10.423, 5.112, 7.77], [9.528, 0.282, 19.856], [8.088, 3.849, 16.016], [9.445, 3.983, 19.745], [5.341, 7.331, 23.454], [9.445, 7.19, 19.796], [4.214, 3.918, 19.801], [3.758, 9.13, 17.938], [4.268, 0.414, 19.901], [4.53, 10.104, 13.186], [8.103, 2.08, 21.692], [1.383, 9.077, 23.081], [3.97, 0.328, 21.981], [6.203, 9.981, 17.456], [9.217, 3.83, 21.981], [5.757, 5.65, 19.386], [5.381, 5.575, 21.498], [6.673, 7.602, 19.103], [8.309, 0.421, 16.077], [0.531, 4.329, 15.302], [7.782, 7.326, 23.507], [2.531, 0.328, 23.505], [2.854, 5.578, 21.693], [1.466, 3.645, 19.605], [0.09, 7.33, 23.453], [1.523, 7.3, 19.706], [5.341, 3.827, 23.456], [0.133, 9.076, 21.496], [2.531, 3.827, 23.508], [1.382, 5.577, 23.08], [7.782, 0.327, 23.505], [6.635, 9.077, 23.082], [3.037, 2.65, 13.992], [1.383, 2.076, 23.081], [7.906, 7.454, 15.879], [0.131, 5.578, 21.494], [9.165, 9.054, 17.987], [0.186, 8.904, 19.362], [9.477, 2.022, 17.981], [2.854, 2.079, 21.692], [8.105, 9.077, 21.692], [8.102, 5.579, 21.691], [8.254, 7.222, 17.828], [6.891, 2.042, 17.755], [9.662, 1.805, 14.339], [4.273, 7.273, 19.817], [7.782, 3.829, 23.508], [5.381, 2.07, 21.499], [4.336, 5.407, 15.703], [0.131, 2.069, 21.497], [2.962, 3.625, 18.208], [6.822, 0.317, 19.704], [6.634, 2.076, 23.083], [5.395, 9.291, 19.288], [2.14, 10.32, 17.189], [0.383, 5.52, 19.434], [0.412, 1.892, 19.336], [5.348, 1.019, 16.464], [3.968, 3.829, 21.985], [5.628, 2.022, 19.488], [2.531, 7.327, 23.506], [5.382, 9.076, 21.498], [1.408, 10.579, 19.083], [9.22, 0.329, 21.979], [6.634, 5.578, 23.083], [2.854, 9.078, 21.691], [0.091, 3.83, 23.45], [3.969, 7.33, 21.982], [5.341, 0.329, 23.454], [0.09, 0.328, 23.453], [9.894, 5.895, 17.591], [8.178, 0.347, 18.113], [6.732, 3.778, 19.649], [9.219, 7.328, 21.979], [0.21, 7.205, 14.71], [7.217, 5.481, 17.946], [6.481, 1.918, 12.367], [4.58, 5.689, 17.678], [7.856, 3.285, 14.184], [4.298, 8.427, 12.181], [1.736, 2.062, 17.565], [8.138, 3.677, 18.12], [8.509, 3.918, 11.847], [3.208, 3.966, 16.148], [4.418, 2.181, 17.838], [3.499, 0.527, 15.884], [8.613, 5.62, 13.449], [2.958, 7.294, 18.224], [8.904, 7.626, 14.199], [1.3, 8.437, 17.464], [0.893, 6.061, 16.084], [2.923, 6.736, 15.864], [1.429, 2.453, 15.174], [1.894, 5.453, 17.964], [9.381, 9.573, 14.102], [0.576, 0.269, 15.84], [5.816, 1.968, 14.818], [4.522, 1.584, 13.158]]}, "run_times": ["melt and quench of 2 cells with the learned potential PET-MAD, 64 runs (168 atoms): 2,177 to 7,781 s each on 4 vCPUs (AMD EPYC, Intel Xeon).", "r²SCAN relaxation, 128 runs (168 atoms): 385 to 3,536 s each on 16 vCPUs (AMD EPYC, Intel Xeon).", "HSE06 single point, 4 runs (168 atoms): 550 to 2,776 s each on 16 vCPUs (AMD EPYC, Intel Xeon)."]}